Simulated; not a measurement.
{"material": "amorphous SiO₂/largely crystalline HfO₂ with an oxide layer of 50% Ag and 50% Lu, at 10.9×10¹⁴ cations/cm²", "family": "thinner and thicker dipole layers between amorphous silica and largely crystalline hafnia", "design": {"dopant": "Lu", "codopant": "Ag", "share": 50, "cations": 12}, "added_cations_1e14_per_cm2": {"Ag": 5.44, "Lu": 5.44}, "method": "Learned potentials made this structure. NEP89 quenched the two films, and PET-MAD relaxed them, and then, with every mass set to 25 u, melted the middle of the stack at 5000 K, held it at 3200 K for 4.5 ps, cooled it to 1400 K in 9 ps and then to 100 K, and relaxed it. r²SCAN at 500 eV (PAW, Γ point, dipole correction) then relaxed it for up to 12 steps, towards 0.12 eV/Å. Atoms tagged 0 stayed where the potentials put them, and those tagged 2 moved as one body. The undoped stacks' and crystalline oxides' values were calculated beforehand in the DFT code, with the same PAW files. A threshold shift is the vacuum step of a blank, which is the same stack with a layer of HfO₂, less this stack's. The blank's layer has as many cations as this one. What HSE06 adds to the blank is taken from a blank with eight. No cell was tested for whether bonds still join the silica to the hafnia.", "check_against_measurements": "At this dose the method failed its check. With La, Al and Y, mean shifts from the blank were 0.37 V off, where predicting no shift gives 0.29, though the three came out in the measured order. From the stack with no layer, which wasn't the check's zero, they were 0.20 V off. The measured values were interpolated or scaled from other doses, and the other elements and quantities are unchecked at this one. No measured shift was compared for Ag. No measured shift was compared for Lu.", "limits": "There is no silicon channel, gate metal or fixed charge, and the layer was put at the interface by hand. The potentials have no explicit long-range electrostatics. PET-MAD's energies favour large dipoles more than r²SCAN's do, so it probably exaggerates differences between layers. The slab's free faces can set its gap. The melt's height is fixed by an assumed volume for each oxide, which the added thickness mostly repeats.", "note": "This is one small glass. Its step scatters from glass to glass by 0.6 to 1.2 V, depending on the layer, so only the mean of many is a prediction. A state's shares are as the DFT code divides it among the atoms, and another division would give other shares.", "zero_of_the_shifts": "The blank only adds HfO₂ to HfO₂, which should shift nothing, yet its vacuum step lies 0.41 ± 0.05 V from that of the stack with no layer, for an unknown cause. So the zero of these shifts is unsure by about that much, and those from the blank were mostly more negative than the measured ones.", "threshold_shift_of_all_cells_V": {"mean": -1.001, "standard_error": 0.092, "cells": 122, "mean_from_the_stack_with_no_layer": -0.573}, "r2SCAN": {"vacuum_step_hafnia_less_silica_eV": -0.532, "slab_gap_eV": 2.49, "highest_filled_state_shares": {"O": 0.43, "Si": 0.03, "Hf": 0.0, "Ag": 0.54, "Lu": 0.0}, "lowest_empty_state_shares": {"O": 0.49, "Si": 0.07, "Hf": 0.01, "Ag": 0.38, "Lu": 0.05}, "threshold_shift_V": -0.48, "largest_force_left_eV_per_angstrom": 0.108, "dopants": {"Ag": {"effective_coordination_number": 3.85, "oxygen_bond_angstrom": 2.374, "share_of_its_oxygens_on_Si": 0.64, "share_of_its_oxygens_on_Hf": 0.41}, "Lu": {"effective_coordination_number": 5.04, "oxygen_bond_angstrom": 2.198, "share_of_its_oxygens_on_Si": 0.46, "share_of_its_oxygens_on_Hf": 0.67}}, "Si_O_Si_bridges": 39, "oxygens_on_one_Si": 18, "O_O_bonds": 0}, "structure_from_the_learned_potentials": {"cell_angstrom": [10.5, 10.5, 30.0], "elements": "O O Si O O O O O O Si Si O Si Si Si O O O Si O O O Si O O O Si Si O O Si O O O Si O Si O O Si O O O O O Si O Si O Si Si O O Si Si Si O O O O O Si O O O O Si Si O O O O Hf O O Hf Hf O O Hf O O O Hf O O O O O O O O O Hf O O O Hf Hf O O Hf O Hf O O Hf O Hf O Hf O O O Hf O Hf Hf O O O O O Hf Hf O Hf Hf Hf Hf O O O O O O Hf O O O O Hf O O Ag Ag Ag O O O Ag Lu Lu O O O O Lu Ag O Lu Ag O O Lu O O Lu", "tags": "011110111000001011111011111000010110111000100010011000110110111011010101211221211111222112112222112221111222212121111222221121121111112211222222111111111111111111111111", "positions_angstrom": [[4.499, 5.243, 8.118], [2.096, 2.666, 9.739], [5.13, 6.443, 15.268], [0.841, 9.189, 9.528], [4.228, 2.806, 15.133], [5.368, 9.921, 7.948], [6.032, 7.609, 14.53], [9.234, 0.429, 9.985], [9.344, 6.124, 11.302], [0.792, 3.009, 8.769], [7.914, 2.068, 6.494], [8.447, 5.785, 8.628], [2.76, 0.124, 5.754], [0.438, 2.083, 5.984], [8.368, 6.715, 10.019], [2.792, 8.955, 5.341], [9.558, 5.417, 13.938], [8.962, 8.225, 9.674], [9.446, 6.648, 12.887], [7.012, 6.845, 10.765], [2.211, 8.597, 11.731], [0.823, 3.657, 5.599], [2.198, 8.475, 10.109], [6.013, 0.698, 9.966], [4.266, 7.228, 16.424], [7.581, 2.468, 10.816], [3.224, 3.273, 10.788], [3.788, 9.513, 8.142], [1.086, 4.467, 8.05], [6.609, 2.054, 5.489], [2.963, 7.455, 6.172], [2.222, 6.92, 9.525], [4.731, 3.863, 5.864], [0.411, 6.959, 15.761], [3.755, 6.071, 9.415], [4.02, 1.155, 5.336], [10.385, 5.495, 15.374], [10.176, 9.39, 11.812], [4.201, 5.742, 14.139], [8.201, 5.135, 7.171], [9.337, 1.757, 5.741], [6.716, 5.608, 6.602], [9.879, 1.986, 12.1], [8.079, 3.522, 7.198], [2.84, 0.066, 7.373], [6.01, 0.874, 8.364], [4.626, 7.133, 10.136], [5.057, 2.26, 6.022], [9.622, 5.495, 6.4], [9.147, 1.939, 10.698], [6.082, 1.869, 11.135], [3.342, 8.028, 7.649], [1.396, 0.926, 5.294], [5.08, 5.308, 6.589], [0.905, 8.759, 12.682], [1.852, 0.716, 17.989], [7.493, 1.018, 7.685], [4.776, 2.776, 10.704], [1.056, 4.294, 15.406], [1.676, 6.366, 6.188], [3.261, 4.852, 10.414], [7.534, 8.237, 14.744], [9.939, 2.973, 9.654], [4.261, 6.503, 5.791], [3.395, 9.503, 9.694], [0.468, 7.225, 12.966], [0.707, 5.04, 6.538], [9.884, 9.456, 10.211], [0.707, 1.94, 7.566], [2.682, 3.152, 12.32], [5.08, 1.998, 7.635], [5.908, 1.28, 12.592], [9.096, 4.666, 23.167], [5.893, 7.276, 20.541], [7.177, 0.287, 19.018], [3.844, 2.079, 24.273], [7.344, 2.08, 24.275], [6.232, 2.214, 17.02], [5.593, 6.028, 24.648], [0.038, 3.002, 17.076], [2.571, 9.758, 21.037], [10.398, 6.466, 18.542], [8.672, 2.604, 17.686], [7.077, 8.916, 20.019], [0.34, 8.803, 22.891], [9.097, 3.224, 24.697], [3.844, 8.802, 22.888], [7.286, 5.469, 18.532], [7.514, 9.859, 15.091], [3.848, 6.08, 22.689], [0.73, 0.996, 19.104], [4.12, 8.45, 19.004], [7.338, 8.801, 22.89], [9.089, 9.915, 23.174], [7.342, 6.082, 22.689], [9.09, 0.78, 24.647], [5.604, 9.984, 21.085], [0.428, 5.846, 20.306], [5.592, 9.918, 23.177], [7.349, 3.552, 22.881], [2.093, 3.222, 24.69], [0.596, 2.567, 20.519], [5.71, 4.638, 21.064], [4.238, 2.164, 17.02], [9.187, 4.981, 21.051], [0.345, 6.083, 22.688], [5.597, 4.668, 23.166], [5.593, 0.783, 24.654], [0.341, 7.325, 24.277], [8.588, 10.045, 21.021], [3.843, 7.326, 24.277], [9.352, 9.171, 17.624], [9.088, 8.47, 24.702], [0.486, 3.731, 18.926], [7.384, 3.84, 16.615], [1.85, 4.487, 21.013], [7.357, 5.771, 20.569], [0.343, 2.079, 24.271], [2.092, 6.026, 24.644], [3.847, 3.55, 22.879], [2.092, 0.78, 24.644], [0.34, 0.831, 22.688], [6.78, 8.183, 18.133], [7.432, 1.369, 20.678], [7.339, 7.326, 24.278], [3.752, 5.91, 19.731], [8.688, 7.238, 17.875], [2.092, 9.914, 23.172], [3.95, 0.663, 20.547], [3.568, 7.691, 20.749], [1.634, 7.365, 20.66], [9.129, 2.304, 20.693], [1.99, 2.041, 17.031], [8.274, 7.401, 15.897], [3.85, 0.831, 22.69], [2.092, 8.469, 24.7], [3.944, 3.927, 20.262], [3.46, 0.649, 18.485], [7.34, 0.832, 22.691], [0.345, 3.552, 22.877], [5.59, 8.473, 24.706], [2.096, 4.666, 23.166], [9.093, 6.028, 24.646], [5.595, 3.226, 24.692], [0.868, 5.406, 10.675], [0.186, 9.261, 20.148], [5.309, 6.4, 12.175], [4.714, 0.315, 16.068], [7.553, 2.854, 14.94], [10.11, 1.061, 16.215], [6.114, 8.856, 10.404], [0.214, 9.095, 15.941], [2.919, 4.079, 14.217], [1.8, 9.789, 17.185], [4.192, 3.685, 18.334], [1.12, 9.623, 14.011], [9.369, 4.739, 16.456], [8.179, 0.486, 17.154], [1.423, 1.213, 12.818], [2.678, 2.222, 20.596], [5.274, 6.529, 18.294], [9.543, 1.753, 14.197], [8.375, 7.784, 13.368], [5.988, 5.374, 16.164], [3.901, 9.219, 17.088], [5.429, 2.119, 20.477], [8.495, 7.446, 20.053], [6.082, 1.324, 14.651]]}, "structure_after_r2SCAN": {"cell_angstrom": [10.5, 10.5, 30.0], "elements": "O O Si O O O O O O Si Si O Si Si Si O O O Si O O O Si O O O Si Si O O Si O O O Si O Si O O Si O O O O O Si O Si O Si Si O O Si Si Si O O O O O Si O O O O Si Si O O O O Hf O O Hf Hf O O Hf O O O Hf O O O O O O O O O Hf O O O Hf Hf O O Hf O Hf O O Hf O Hf O Hf O O O Hf O Hf Hf O O O O O Hf Hf O Hf Hf Hf Hf O O O O O O Hf O O O O Hf O O Ag Ag Ag O O O Ag Lu Lu O O O O Lu Ag O Lu Ag O O Lu O O Lu", "tags": "011110111000001011111011111000010110111000100010011000110110111011010101211221211111222112112222112221111222212121111222221121121111112211222222111111111111111111111111", "positions_angstrom": [[4.499, 5.243, 8.118], [2.147, 2.631, 9.654], [5.208, 5.92, 15.14], [0.846, 9.071, 9.512], [4.258, 2.268, 15.049], [5.368, 9.921, 7.948], [6.059, 7.163, 14.476], [9.284, 0.358, 9.991], [9.351, 5.948, 11.215], [0.792, 3.009, 8.769], [7.914, 2.068, 6.494], [8.447, 5.785, 8.628], [2.76, 0.124, 5.754], [0.438, 2.083, 5.984], [8.364, 6.654, 10.025], [2.792, 8.955, 5.341], [9.658, 5.038, 13.771], [8.939, 8.169, 9.706], [9.488, 6.343, 12.821], [6.987, 6.755, 10.738], [2.216, 8.413, 11.683], [0.823, 3.657, 5.599], [2.224, 8.367, 10.062], [6.04, 0.655, 9.946], [4.27, 6.597, 16.293], [7.641, 2.377, 10.863], [3.274, 3.177, 10.73], [3.788, 9.513, 8.142], [1.086, 4.467, 8.05], [6.609, 2.054, 5.489], [2.963, 7.455, 6.172], [2.222, 6.821, 9.446], [4.731, 3.863, 5.864], [0.455, 6.44, 15.673], [3.752, 6.016, 9.431], [4.02, 1.155, 5.336], [10.418, 4.993, 15.247], [10.196, 9.251, 11.813], [4.326, 5.231, 13.97], [8.201, 5.135, 7.171], [9.337, 1.757, 5.741], [6.716, 5.608, 6.602], [9.99, 1.864, 12.097], [8.079, 3.522, 7.198], [2.84, 0.066, 7.373], [6.01, 0.874, 8.364], [4.562, 7.11, 10.184], [5.057, 2.26, 6.022], [9.622, 5.495, 6.4], [9.21, 1.858, 10.724], [6.128, 1.793, 11.128], [3.342, 8.028, 7.649], [1.396, 0.926, 5.294], [5.08, 5.308, 6.589], [0.914, 8.546, 12.634], [1.915, 0.108, 17.856], [7.493, 1.018, 7.685], [4.853, 2.746, 10.676], [1.078, 3.783, 15.298], [1.676, 6.366, 6.188], [3.286, 4.778, 10.43], [7.563, 7.787, 14.671], [9.968, 2.929, 9.685], [4.261, 6.503, 5.791], [3.377, 9.471, 9.689], [0.472, 7.01, 12.907], [0.707, 5.04, 6.538], [9.905, 9.373, 10.214], [0.707, 1.94, 7.566], [2.714, 2.904, 12.228], [5.08, 1.998, 7.635], [5.901, 1.088, 12.519], [9.216, 3.913, 23.006], [6.001, 6.562, 20.399], [7.233, -0.393, 18.876], [3.964, 1.326, 24.111], [7.464, 1.327, 24.113], [6.32, 1.563, 16.824], [5.713, 5.275, 24.486], [0.1, 2.457, 16.948], [2.68, 9.034, 20.889], [10.502, 5.792, 18.387], [8.744, 2.059, 17.558], [7.16, 8.21, 19.842], [0.46, 8.049, 22.73], [9.217, 2.47, 24.535], [3.964, 8.048, 22.727], [7.354, 4.754, 18.359], [7.541, 9.398, 15.034], [3.968, 5.327, 22.528], [0.812, 0.336, 18.995], [4.228, 7.787, 18.864], [7.458, 8.047, 22.728], [9.209, 9.161, 23.013], [7.462, 5.328, 22.528], [9.21, 0.027, 24.486], [5.701, 9.25, 20.936], [0.543, 5.126, 20.13], [5.712, 9.165, 23.016], [7.469, 2.798, 22.72], [2.213, 2.468, 24.529], [0.704, 1.885, 20.406], [5.844, 3.912, 20.908], [4.296, 1.524, 16.896], [9.301, 4.27, 20.89], [0.465, 5.329, 22.526], [5.717, 3.915, 23.004], [5.713, 0.03, 24.492], [0.461, 6.572, 24.116], [8.677, 9.315, 20.847], [3.963, 6.573, 24.116], [9.412, 8.556, 17.53], [9.208, 7.716, 24.54], [0.571, 3.088, 18.812], [7.426, 3.281, 16.536], [1.972, 3.767, 20.868], [7.469, 5.066, 20.399], [0.463, 1.325, 24.11], [2.212, 5.273, 24.482], [3.967, 2.797, 22.718], [2.212, 0.026, 24.483], [0.46, 0.078, 22.526], [6.856, 7.466, 17.968], [7.542, 0.649, 20.554], [7.459, 6.572, 24.117], [3.873, 5.202, 19.587], [8.81, 6.588, 17.705], [2.212, 9.16, 23.011], [4.054, -0.052, 20.396], [3.695, 6.982, 20.599], [1.765, 6.622, 20.517], [9.232, 1.586, 20.559], [2.046, 1.454, 16.929], [8.356, 6.904, 15.736], [3.97, 0.078, 22.529], [2.212, 7.716, 24.539], [4.067, 3.225, 20.141], [3.528, 0.01, 18.334], [7.46, 0.078, 22.529], [0.465, 2.798, 22.716], [5.71, 7.719, 24.545], [2.216, 3.912, 23.004], [9.213, 5.275, 24.484], [5.715, 2.472, 24.531], [0.941, 5.292, 10.72], [0.309, 8.523, 19.978], [5.409, 6.025, 12.081], [4.735, -0.277, 15.906], [7.598, 2.398, 14.799], [10.18, 0.492, 16.125], [6.073, 8.793, 10.472], [0.238, 8.594, 15.835], [2.99, 3.62, 14.178], [1.863, 9.186, 17.047], [4.361, 3.021, 18.213], [1.172, 9.347, 13.985], [9.379, 4.241, 16.306], [8.232, -0.067, 17.055], [1.511, 0.956, 12.821], [2.783, 1.506, 20.454], [5.35, 5.84, 18.127], [9.61, 1.344, 14.144], [8.377, 7.44, 13.267], [6.072, 4.849, 16.016], [3.965, 8.603, 16.957], [5.523, 1.4, 20.348], [8.575, 6.739, 19.862], [6.131, 0.849, 14.566]]}, "run_times": ["melt and quench of 2 cells with the learned potential PET-MAD, 64 runs (168 atoms): 2,308 to 5,326 s each on 4 vCPUs (AMD EPYC, Intel Xeon).", "r²SCAN relaxation, 125 runs (168 atoms): 147 to 1,434 s each on 16 vCPUs (AMD EPYC, Intel Xeon).", "HSE06 single point, 4 runs (168 atoms): 546 to 1,213 s each on 16 vCPUs (AMD EPYC, Intel Xeon)."]}